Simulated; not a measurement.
{"film": "amorphous InGaZnO₄", "defect": "one added H", "series": "Added H atoms in amorphous InGaZnO₄, from site to site", "method": "Plane-wave PAW DFT in our DFT code, at the one k-point (¼, ¼, ¼) and at the film's own fixed lattice. r²SCAN found the structures, with the middle of a smooth cutoff at 330 eV in the searches and then at 540 eV. HSE06, DD-PBE0 and HISS are single points at those structures, at 510 eV. DD-PBE0 has 1/ε∞ = 0.276 of exact exchange, by the film's calculated ε∞, and HISS is a double range-separated hybrid. An even number of electrons was relaxed without spin, and then tested for a lower magnetic state in r²SCAN, but in the hybrids only at saddles with a narrow gap. \"HSE06, relaxed\" is no single point, but has each structure converged again in HSE06. At each charge DFT relaxed starting structures about the site, and for a full shell that stayed there a learned potential proposed more. The lowest form at the site was taken, which needn't be the lowest in the cell. Where hops were searched, it then settled, step by step, into any lower minimum that it reaches with its electrons kept, either over less than 0.2 eV or, if that minimum is no hop away, by a way no higher than its lowest hop. Values are for the settled form unless they say otherwise. H was searched throughout one sphere, of radius 3.5 Å about an O, so its forms lie at different places. At +1 it's a hydroxyl. At −1 it was searched as H⁻ on metal, and separately as a hydroxyl beside two electrons that metals trap within 4.2 Å of the H, and a level takes the lower of those in each method unless it says otherwise. That second search mostly began by drawing two metals together as the O between them made way. It had no learned potential, hops or settling, so how fast its form arises is unknown, and charge 0 wasn't started from it. A formation energy has the Fermi level at the conduction edge, counts O from ½O₂ and H from ½H₂ at rest, and has Kumagai and Oba's correction for a charge's images. A level (q/q′) is the Fermi level at which those charges tie. Levels are counted from the same method's conduction edge in the perfect cell, with its atoms at rest, so a negative one is in the gap and a positive one in the band. That edge is at Γ, from a 2×2×2 mesh. Electrons that spread over more than a quarter of the atoms are the band's, and give no value. Atoms' shares and charges, lengths and harmonic wavenumbers are r²SCAN's. A free energy adds the ideal gas and three modes for each atom that comes or goes, and no other change in the film's vibrations or edges. To see whether the glass itself had relaxed, each full shell's form was undone, with any missing O put back in the best of up to 25 holes. A form one hop away wasn't, and may include such a gain. It's the end of one of the lowest few hops, and others may end lower. In, Ga and Zn count as bonded to O within 2.65, 2.35 and 2.5 Å, and to H within 2.45, 2.2 and 2.25. A bond to O is broken or made if it passes that by 0.15 Å on both sides. Coordinates are in Å from the O, the vacant site, the H or the middle of two H.", "film's_making": "The film is modelled by 8 cubic, periodic and stoichiometric cells of 168 atoms, with no surface and no hydrogen of their own. A learned potential cooled each from a melt, at 10 K/ps from 1,900 to 700 K, at no pressure. r²SCAN relaxed the cells to zero pressure, though a cube keeps a shear stress of about 1 GPa, and aged them: it put a vacancy (neutral, and +2) or a proton at each O, or a hydride beside each metal atom, relaxed, undid that and relaxed again, and kept any form that was over 0.04 eV lower with no O–O or metal–metal bond. A wider search can still find lower ones. A sputtered or ALD film isn't made so, and its structure may differ.", "known_errors": "At 34 sites r²SCAN's search was repeated with twice the effort and another seed. Of their 60 forms, 49 kept their energy within 0.05 eV. Seven came out lower, by up to 0.4 eV (about 30% of r²SCAN's gap), and four higher, by up to 0.75. Forms in five compositions were relaxed again in cells eight times as large, in r²SCAN at the lower cutoff and with no new search. Some bare vacancies then gave their electrons to the band, and fell by 0.4 to 1.5 eV (30% of r²SCAN's gap or more), so the small cell can hold forms that a film wouldn't. They were all three neutral ones whose filled level lay within 0.3 eV of the conduction edge, three of 13 from there to 0.7, and seven of nine at +1 within 0.6, but none of 13 deeper forms. With electrons kept at the defect, 39 levels moved by 0.05 eV (root mean square; 4% of that gap), and 81 formation energies by 0.06, but 20 others, in which more than five atoms move over 0.5 Å, by 0.18 (15%). At the same structures, 16 r²SCAN levels differed in VASP by 0.04 eV, and 40 formation energies by 0.07 (root mean squares; 3 and 5% of the gap). From each method's conduction edge, 29 levels lay on average 0.57 eV higher in r²SCAN than in the RPA with G₀W₀'s edge, and 0.40 higher in HSE06 (19 and 14% of G₀W₀'s gap). DD-PBE0's and HISS's differed from the RPA's by 2 and 5% of it (root mean squares), though their gaps are 17% wider. Those tests were made before the hydroxyl was searched at −1. With about twice the starts its energy stayed within 0.05 eV at 17 of 24 sites, fell at six, by up to 0.3 eV (about 25% of r²SCAN's gap), and rose at one, by 0.4. A site then also starts from the whole cell's other minima, which lowered about one in eight, by a median of 0.3 eV and up to 1.2. Others may be missed by as much. In cells eight times as large, 20 forms with two electrons trapped beside one H were relaxed again too. Five of the nine whose filled level lay over r²SCAN's conduction edge or within 0.3 eV of it gave them to the band, but none of 11 deeper ones. With their electrons kept, their levels moved by 0.05 eV (root mean square; 3% of r²SCAN's gap). With the hydroxyl, 13 r²SCAN levels differed in VASP by 0.02 eV (2% of the gap), and 11 lay on average 0.57 eV over the RPA's, HSE06's 0.36 over, DD-PBE0's 0.04 under and HISS's 0.06 over (19, 12, 1 and 2% of G₀W₀'s gap). The correction for images puts its whole charge at the H, which by a model of two point charges lowers its level by about 0.02 eV.", "lab_check": "We found no measured thermodynamic level or formation energy of this defect in an amorphous film, so those and their trends with composition are unchecked. r²SCAN and HSE06 make H a shallow donor in crystalline ZnO, In₂O₃ and β-Ga₂O₃, as H or muonium is observed to be, while DD-PBE0 and HISS put its (+1/−1) level 0.3 eV under β-Ga₂O₃'s conduction edge. In dense amorphous InGaZnO₄ each method makes the lowest H⁺ stabler than the lowest H⁻ up to the conduction edge, in all eight cells, and in HSE06 no neutral atom was stable at any of 58 sites, as measured carriers and muons imply. A hydroxyl beside two trapped electrons, which was searched after that check, is stabler than the cell's lowest H⁺ at the edge in one of them in DD-PBE0 and HISS, and in none in r²SCAN or HSE06. With no bar set, H⁻'s filled level there (at the 50 or so sites where it stood out from the valence band) was on average 27% shallower in HSE06 than a measured state that grows with H but may be OH's, and 3 to 6% deeper in HISS and DD-PBE0. Five of hydrogen's harmonic wavenumbers in crystalline ZnO and In₂O₃ were 5.3% from measured ones in r²SCAN (root mean square, with the stretches' anharmonicity taken out), which just misses our bar of 5%. HSE06's gap of amorphous InGaZnO₄ is 21% under measured ones, and DD-PBE0's and HISS's are 8 to 9% over.", "cell": {"atoms": "In24 Ga24 Zn24 O96", "side_Å": 12.75, "film's_density_g/cm³": 5.84}, "site": "cell 6, site 73, an O that was chosen at random, apart from its cell's others", "cell's_gap_eV": {"r²SCAN": 1.39, "HSE06": 2.47, "DD-PBE0": 3.43, "HISS": 3.43, "HSE06, relaxed": 2.52}, "calculated_static_permittivity_in_the_correction": 13.1, "charges": [{"charge": "+1", "starting_structures": "55, of which 9 went to another place or bonding", "hydrogen_is": "a hydroxyl", "hydrogen": [{"nearest_O_Å": 0.991, "next_O_Å": 1.84, "between_those_O_Å": 2.79, "nearest_O's_metals": "In at 2.15 Å (6 O), In at 2.25 Å (6 O), In at 2.51 Å (6 O)", "Bader_charge_e": 0.61}], "from_the_chosen_site_Å": 3.27, "film's_change": {"furthest_move": "O by 0.93 Å", "move_over_0.5_Å": "1 O", "bonds_broken": "1 Zn–O"}, "atoms_within_3.5_Å_xyz": "H 0.00 0.00 0.00; O 0.98 -0.07 -0.14; O -1.80 -0.26 -0.26; In 1.08 -0.42 -2.26; In 1.67 -1.80 1.13; Ga -1.98 -1.66 0.89; O 0.59 -0.39 2.77; O -0.41 -2.71 0.90; O -0.79 0.58 -2.75; Ga -2.29 0.77 -1.65; In 2.27 2.05 -0.44; Ga 0.77 1.46 2.67; O -0.71 2.36 2.07; O 0.53 3.22 -0.45; Ga -1.20 3.10 0.36; O 2.29 1.82 1.66; O 1.81 1.60 -2.49", "H's_wavenumbers_cm⁻¹": [3249, 1108, 897], "formation_energy_eV": {"r²SCAN": -0.86, "HSE06": -0.71, "DD-PBE0": -0.33, "HISS": -0.44, "HSE06, relaxed": -0.69}, "of_which_the_images'_correction_in_r²SCAN_eV": 0.11, "to_add_for_a_free_energy_eV": {"for its H, against 0.05 bar of H₂": {"100 °C": 0.44, "250 °C": 0.57}}}, {"charge": "0", "searched_without": "any start from the hydroxyl beside trapped electrons, which with one electron may be a form too, and the lowest", "starting_structures": "2, of which 2 gave electrons to the conduction band", "no_form": "r²SCAN found none here, and the hybrids weren't tried."}, {"charge": "−1", "searched_as": "H⁻ on metal", "starting_structures": "45, of which 8 went to another place or bonding and 8 gave electrons to the conduction band", "hydrogen_is": "H on metal", "hydrogen": [{"nearest_O_Å": 2.432, "its_metals": "Zn at 1.70 Å (4 O), Ga at 1.86 Å (5 O)", "Bader_charge_e": -0.46}], "from_the_chosen_site_Å": 3.18, "film's_change": {"furthest_move": "Zn by 0.46 Å", "bonds_broken": "1 In–O"}, "atoms_within_3.5_Å_xyz": "H 0.00 0.00 0.00; Zn -0.71 1.38 -0.69; Ga -0.08 -1.36 -1.27; O -0.37 0.28 -2.39; O 0.36 -2.52 0.32; O 2.59 0.22 0.77; O -2.11 -0.35 1.74; O -1.88 -1.87 -0.76; In -1.52 -2.31 1.25; O 0.90 2.61 -1.27; O 1.62 -1.50 -2.16; O -2.66 1.64 -0.87; O -1.06 3.04 0.63; In 1.66 0.72 -2.76; In 1.99 0.96 2.63; Zn 2.84 1.92 -0.19; O -0.04 1.36 3.19; Ga -1.18 -0.03 3.27", "H's_wavenumbers_cm⁻¹": [1375, 1000, 685], "highest_filled_Kohn–Sham_level_with_over_8%_on_H,_where_near_or_over_the_valence_edge_eV": {"r²SCAN": -0.92, "HSE06": -1.85, "DD-PBE0": -2.77, "HISS": -2.64, "HSE06, relaxed": -1.91}, "formation_energy_eV": {"r²SCAN": 1.53, "HSE06": 1.38, "DD-PBE0": 0.97, "HISS": 1.0, "HSE06, relaxed": 1.34}, "of_which_the_images'_correction_in_r²SCAN_eV": 0.12, "a_lower_form_one_hop_away": {"hop": "H moves among the metals", "barrier_in_r²SCAN_eV": 0.38, "formation_energy_eV": {"r²SCAN": 1.35, "HSE06": 1.14, "DD-PBE0": 0.72, "HISS": 0.72, "HSE06, relaxed": 1.1}}, "to_add_for_a_free_energy_eV": {"for its H, against 0.05 bar of H₂": {"100 °C": 0.31, "250 °C": 0.43}}}, {"charge": "−1", "searched_as": "a hydroxyl beside two trapped electrons", "starting_structures": "101, of which 46 gave electrons to the conduction band, 5 went to another place or bonding and 1 trapped their charge elsewhere in the film", "hydrogen_is": "a hydroxyl", "hydrogen": [{"nearest_O_Å": 1.0, "next_O_Å": 1.61, "between_those_O_Å": 2.6, "nearest_O's_metals": "Ga at 1.96 Å (5 O), Zn at 2.07 Å (5 O), In at 2.55 Å (5 O)", "Bader_charge_e": 0.62}], "trapped_electrons": {"of_the_highest_filled_level": "Ga with 3 O has 22% (and gains 0.71 e), In with 5 O has 16% (and gains 0.46 e)", "closest_of_those_metals": "Ga–In at 2.79 Å, against 3.57 in the perfect film"}, "from_the_chosen_site_Å": 2.89, "film's_change": {"furthest_move": "O by 2.16 Å", "move_over_0.5_Å": "2 O and 1 In", "bonds_broken": "1 In–O and 1 Ga–O", "bonds_made": "1 Zn–O"}, "atoms_within_3.5_Å_xyz": "H 0.00 0.00 0.00; O -0.97 -0.11 -0.23; O 1.46 0.40 0.54; Ga -1.33 -1.12 -1.87; Zn -1.80 1.63 -0.99; Zn 1.76 2.13 -0.42; In 0.91 1.18 2.43; O 0.44 -1.37 -2.46; In -2.02 -2.10 0.96; O -0.18 2.78 -1.50; O -1.51 0.56 -2.74; In 3.04 -0.90 0.26; In 0.58 0.92 -3.04; Ga 0.57 -3.14 0.81; O 0.82 3.05 1.05", "H's_wavenumbers_cm⁻¹": [2984, 1115, 1044], "trapped_electrons'_Kohn–Sham_level_eV": {"r²SCAN": -0.89, "HSE06": -1.57, "DD-PBE0": -2.44, "HISS": -2.19, "HSE06, relaxed": -1.6}, "formation_energy_eV": {"r²SCAN": 1.13, "HSE06": 0.93, "DD-PBE0": 0.54, "HISS": 0.7, "HSE06, relaxed": 0.9}, "of_which_the_images'_correction_in_r²SCAN_eV": 0.1, "to_add_for_a_free_energy_eV": {"for its H, against 0.05 bar of H₂": {"100 °C": 0.44}}, "relaxed_at_+1,_in_r²SCAN_at_the_lower_cutoff": {"over_the_form_given_at_+1_eV": 0.6, "film's_furthest_atom_from_its_first_place_Å": 0.53}}], "level_(+1/−1)_from_the_conduction_edge_eV": {"r²SCAN": 0.99, "HSE06": 0.82, "DD-PBE0": 0.44, "HISS": 0.57, "HSE06, relaxed": 0.8}, "that_level_with_each_form_at_−1_eV": {"searched as H⁻ on metal": {"r²SCAN": 1.2, "HSE06": 1.05, "DD-PBE0": 0.65, "HISS": 0.72, "HSE06, relaxed": 1.02}, "searched as a hydroxyl beside two trapped electrons": {"r²SCAN": 0.99, "HSE06": 0.82, "DD-PBE0": 0.44, "HISS": 0.57, "HSE06, relaxed": 0.8}}, "that_level_with_the_lower_forms_one_hop_away_eV": {"r²SCAN": 0.99, "HSE06": 0.82, "DD-PBE0": 0.44, "HISS": 0.57, "HSE06, relaxed": 0.8}, "stable_charge_at_the_conduction_edge,_before_any_hop": {"r²SCAN": "+1", "HSE06": "+1", "DD-PBE0": "+1", "HISS": "+1", "HSE06, relaxed": "+1"}, "those_methods_agree_on_it": true, "note_on_the_runs": "A run of rough relaxations has up to four, with the time of all and the steps of the longest.", "run_times": ["rough r²SCAN relaxations of a search, in our DFT code, 47 runs (168 to 169 atoms): 53 to 1,902 s each on 4 vCPUs (AMD EPYC, Intel Xeon).", "relaxations with a learned potential, and not DFT, 2 runs (169 atoms): 6 to 7 s each on one shared H100.", "rough r²SCAN relaxations of a search, in our DFT code, 12 runs (168 to 169 atoms): 52 to 427 s each on 8 vCPUs (AMD EPYC, Intel Xeon).", "r²SCAN relaxation and single point, in our DFT code, 3 runs (169 atoms): 194 to 374 s each on 8 vCPUs (AMD EPYC, Intel Xeon).", "single points in HSE06, DD-PBE0, HISS, with the search for lower states, in our DFT code, 3 runs (168 to 169 atoms): 37 to 42 s each on one H200.", "HSE06 relaxation and single point, in our DFT code, 3 runs (168 to 169 atoms): 20 to 28 s each on one H200.", "r²SCAN force constants by finite differences, in our DFT code, 3 runs (169 atoms): 208 to 717 s each on 8 vCPUs (AMD EPYC, Intel Xeon).", "the molecule H₂ in each method, in our DFT code (2 atoms): 114 s on 8 vCPUs (AMD EPYC).", "single points in HSE06, DD-PBE0, HISS, with the search for lower states, in our DFT code (169 atoms): 41 s on one H100.", "HSE06 relaxation and single point, in our DFT code (169 atoms): 24 s on one H100.", "r²SCAN relaxation and single point, in our DFT code (168 atoms): 17 s on one H100.", "single points in r²SCAN, HSE06, DD-PBE0, HISS, with the search for lower states, in our DFT code (168 atoms): 146 s on one H100.", "single points in HSE06, with the search for lower states, in our DFT code (168 atoms): 40 s on one H100."]}